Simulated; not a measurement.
{"formula": "MgCoCl4", "space_group": "P2/m", "property": "refractive index and optical absorption", "method": {"name": "r²SCAN+U+rVV10 by independent particles, moved to HSE06's gap, without excitons, local fields, phonons or spin–orbit coupling", "program": "dft", "known_error": "We have no test on magnets, and in our tests on 54 other crystals with direct gaps over 1.2 eV, it missed the refractive index measured below the gap by 3% on average."}, "notes": ["In a magnet one shift for all transitions is crude, and those within an ion's own shell, which colour many such crystals, are missing. Local fields would lower the index and the absorption most for light polarised perpendicular to its layers. In our tests on four layered semiconductors, that index less the one within the layers was 0.2 to 0.6 too high, so a large birefringence may be half the real one, and a small one many times too small or of the wrong sign.", "The onsets share the error of HSE06's gap. In our tests on 44 magnetic insulators of 3d metals, HSE06 missed the measured gap, mostly an edge of absorption, by 0.7 eV on average, and was usually too wide.", "The remaining notes are on the crystal's structure and ground state.", "In our tests on five chlorides and bromides, the gap in r²SCAN with a U was up to 1.5 eV too narrow.", "r²SCAN+U+rVV10 can choose the wrong magnetic order, or give one to a crystal that really has none."], "structure": {"cell": {"a": 6.207, "b": 3.588, "c": 5.776, "beta": 89.94}, "sites": [["Mg", "1a", 0, 0, 0], ["Co", "1e", 0.5, 0.5, 0], ["Cl", "2m", 0.3373, 0, 0.232], ["Cl", "2n", 0.1702, 0.5, 0.764]], "relaxed_in": "r²SCAN+U+rVV10 (U = 2.3 eV on Co)", "starting_structure": "a calculated one from the Alexandria database"}, "values": {"refractive_index_at_long_wavelengths": 1.79, "electronic_permittivity": 3.19, "refractive_index_at_589_nm": 1.81, "refractive_index_at_589_nm_by_polarisation": {"along c": 1.78, "along a": 1.83, "along b": 1.83}, "birefringence_at_long_wavelengths": 0.044, "birefringence_at_589_nm": 0.048, "abbe_number": 42, "onset_of_direct_absorption_at_1_per_μm_eV": 4.56, "onset_above_band_gap_eV": 0.22, "onset_of_direct_absorption_at_10_per_μm_eV": 5.34, "direct_absorption_at_589_nm_per_μm": 0, "efficiency_of_an_ideal_solar_cell_0.5_μm_thick_by_direct_absorption_percent": 0.0}, "ground_state": {"method": "r²SCAN+U+rVV10", "program": "dft", "energy_above_hull_meV_per_atom": 3, "magnetic_order": "antiferromagnetic"}, "notes_on_the_results": {"notes": ["Every transition is moved up by 1.08 eV, which makes the least direct gap 4.39 eV, as in HSE06. The band gap in HSE06 is 4.34 eV, and without phonons nothing is absorbed between the two.", "The transition across r²SCAN+U+rVV10's least direct gap is forbidden or nearly so: its Kane energy 2|p|²/m is under 0.01 eV. The first transition at that point whose mean Kane energy is 1 eV or more lies 2.91 eV higher.", "Some polarisation reaches 1 per μm at 4.53 eV, and at 5.13 eV all of them do, a spread of 0.60 eV. The first polarisation lies at 38° from c and the last nearly perpendicular to the bc plane, 58° apart. In between, the strongest absorption falls back to 0.46 per μm, at 4.68 eV.", "Up to 11 eV, the mean ε₂, smoothed by 0.1 eV, has peaks of 1.2 at 6.1 eV and 1.1 at 6.9 eV."]}, "run_times": {"this_property": ["HSE06 single point with band energies (12 atoms, 24 k-points, bands at 7 k-points, spin-polarised): 32 s on 16 vCPUs (AMD EPYC).", "r²SCAN+U+rVV10 single point with independent-particle optics (12 atoms, 160 k-points, 80-point k-mesh for the optics, 114 bands, k·p interpolation between the k-points, spin-polarised): 39 s on 16 vCPUs (AMD EPYC).", "r²SCAN+U+rVV10 single point with independent-particle optics (12 atoms, 160 k-points, 1 k-point for the optics, 33 empty bands, spin-polarised): 27 s on 16 vCPUs (AMD EPYC).", "Together these used 26 vCPU-minutes."]}}